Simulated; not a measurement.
{"formula": "NiAu2Sn2", "space_group": "I4_1/amd", "property": "plasma frequency and Fermi velocity", "method": {"name": "r²SCAN", "program": "The DFT code and BoltzTraP2 26.3.1", "known_error": "In our tests on 28 metals, its plasma frequencies missed the measured ones by 13% in the median and were mostly too high, most of all in the magnets Fe and FeSn, at 1.7 and 2.6 times the measured."}, "notes": ["BoltzTraP2 interpolated the bands from 1872 irreducible k-points. The sums over the Fermi surface are at 300 K, without spin–orbit coupling. The plasma frequency is Drude's, unscreened. All electrons are taken to have one mean free path λ, which isn't calculated. Correlations that make electrons heavier are left out."], "structure": {"origin_choice": 2, "cell": {"a": 4.129, "c": 22.568}, "sites": [["Ni", "4a", 0, 0.75, 0.125], ["Au", "8e", 0, 0.25, 0.2034], ["Sn", "8e", 0, 0.25, 0.0625]], "relaxed_in": "r²SCAN", "starting_structure": "a calculated one from the Alexandria database"}, "values": {"plasma_frequency_eV": 6.21, "rms_fermi_velocity_1e5_m_per_s": 8.24, "resistivity_times_mean_free_path_1e-16_ohm_m2": 11.5, "lowest_plasma_frequency_eV": 5.12, "highest_plasma_frequency_eV": 6.69, "resistivity_times_mean_free_path_along_best_axis_1e-16_ohm_m2": 10.4, "resistivity_times_mean_free_path_along_worst_axis_1e-16_ohm_m2": 14.7}, "ground_state": {"method": "r²SCAN", "program": "dft", "energy_above_hull_meV_per_atom": 108, "magnetic_order": "none"}, "notes_on_the_results": {"notes": ["The plasma frequency is 6.69 eV in the ab plane and 5.12 along c, with a root mean square of 6.21. On their own k-mesh, these sums have 0.42 states per eV and atom at the Fermi level.", "The resistivity times λ is 10.4 × 10⁻¹⁶ Ω m² in the ab plane and 14.7 along c, with a harmonic mean of 11.5."]}, "run_times": {"this_property": ["r²SCAN single point with band energies (10 atoms, 256 k-points, bands at 51 k-points): 30 s on 4 vCPUs (Intel Xeon).", "r²SCAN single point with band energies, 9 runs (10 atoms, 256 k-points): from 14 s (bands at 106 k-points) to 42 s (bands at 936 k-points) on 16 vCPUs (Intel Xeon), summing to 4.7 min.", "BoltzTraP2, band interpolation and Boltzmann transport, 5 runs (10 atoms, 8 bands): from 12 s (51 irreducible k-points) to 30 s (1,872 irreducible k-points) on 4 vCPUs (Intel Xeon), summing to 81 s.", "Together these used 82 vCPU-minutes."]}}